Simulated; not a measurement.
{"formula": "C12H14Cl6N2Pu", "space_group": "P-1", "property": "electric field gradients and quadrupole couplings", "method": {"name": "r²SCAN+rVV10", "program": "dft", "known_error": "In our tests on 74 crystals, none a known magnet or with a U, 83 quadrupole couplings lay typically 10% from the measured ones, but small ones can be far off, and in four salts with nearly degenerate d orbitals Fe's Mössbauer splittings were mostly 1.6 to 3 times too large."}, "notes": ["The gradients are for atoms at rest. Vzz is the tensor's principal value of largest size. A coupling is the size of eQVzz/h, for the isotope's tabulated quadrupole moment Q (Stone, IAEA, INDC(NDS)-0833, 2021). A site's number counts its element's sites in the structure's order.", "Spin–orbit coupling is left out, which can move the gradients at and beside Pu. In our tests it moved some heavy elements' by next to nothing, and Bi's in Bi₂Se₃ by over half.", "The gradients are those of the magnetic state, whose order, uneven filling of the orbitals or slight distortion can give a site a gradient or an asymmetry that the structure's symmetry forbids. Where it makes a site's atoms differ, the largest is given. An NQR line leaves out the hyperfine field of that order, which would split it.", "Our tests had no ²H, and no ¹⁴N in a molecule. Where water or a CH₃, NH₃ or NH₄ group turns, a measured coupling is an average, and can be far smaller.", "The remaining notes are on the crystal's structure and ground state.", "A partly filled 5f shell has several states in r²SCAN, and a calculation can end in one that is up to 0.1 eV per atom above the lowest, with another gap and another ranking of the magnetic orders.", "r²SCAN puts the filled 5f levels of plutonium too high and the empty ones too low, so the real gap may be much wider than r²SCAN's.", "With spin–orbit coupling a gap in r²SCAN+rVV10 is usually too narrow, so it needn't be nearer the real one than the gap without.", "r²SCAN+rVV10 can choose the wrong magnetic order, or give one to a crystal that really has none."], "caution": "Some of these results are doubtful; see the notes after them.", "values": {"sites": {"N1": {"Vzz_1e21_V_per_m2": 1.65, "asymmetry": 0.74, "isotope": "14N", "quadrupole_coupling_size_MHz": 0.815, "highest_NQR_line_MHz": 0.762}, "N2": {"Vzz_1e21_V_per_m2": 1.76, "asymmetry": 0.61, "isotope": "14N", "quadrupole_coupling_size_MHz": 0.871, "highest_NQR_line_MHz": 0.787}, "H1": {"Vzz_1e21_V_per_m2": 2.8, "asymmetry": 0.06, "isotope": "2H", "quadrupole_coupling_size_MHz": 0.193, "highest_NQR_line_MHz": 0.148}, "H2": {"Vzz_1e21_V_per_m2": 2.74, "asymmetry": 0.07, "isotope": "2H", "quadrupole_coupling_size_MHz": 0.189, "highest_NQR_line_MHz": 0.145}, "H3": {"Vzz_1e21_V_per_m2": 2.76, "asymmetry": 0.07, "isotope": "2H", "quadrupole_coupling_size_MHz": 0.191, "highest_NQR_line_MHz": 0.147}, "H4": {"Vzz_1e21_V_per_m2": 2.72, "asymmetry": 0.06, "isotope": "2H", "quadrupole_coupling_size_MHz": 0.188, "highest_NQR_line_MHz": 0.144}, "H5": {"Vzz_1e21_V_per_m2": 2.8, "asymmetry": 0.07, "isotope": "2H", "quadrupole_coupling_size_MHz": 0.194, "highest_NQR_line_MHz": 0.148}, "H6": {"Vzz_1e21_V_per_m2": 3.01, "asymmetry": 0.12, "isotope": "2H", "quadrupole_coupling_size_MHz": 0.208, "highest_NQR_line_MHz": 0.162}, "H7": {"Vzz_1e21_V_per_m2": 2.69, "asymmetry": 0.03, "isotope": "2H", "quadrupole_coupling_size_MHz": 0.186, "highest_NQR_line_MHz": 0.141}, "H8": {"Vzz_1e21_V_per_m2": 2.77, "asymmetry": 0.07, "isotope": "2H", "quadrupole_coupling_size_MHz": 0.191, "highest_NQR_line_MHz": 0.147}, "H9": {"Vzz_1e21_V_per_m2": 2.7, "asymmetry": 0.03, "isotope": "2H", "quadrupole_coupling_size_MHz": 0.187, "highest_NQR_line_MHz": 0.141}, "H10": {"Vzz_1e21_V_per_m2": 2.72, "asymmetry": 0.08, "isotope": "2H", "quadrupole_coupling_size_MHz": 0.188, "highest_NQR_line_MHz": 0.145}, "H11": {"Vzz_1e21_V_per_m2": 2.75, "asymmetry": 0.06, "isotope": "2H", "quadrupole_coupling_size_MHz": 0.19, "highest_NQR_line_MHz": 0.146}, "H12": {"Vzz_1e21_V_per_m2": 2.99, "asymmetry": 0.15, "isotope": "2H", "quadrupole_coupling_size_MHz": 0.207, "highest_NQR_line_MHz": 0.163}, "H13": {"Vzz_1e21_V_per_m2": 2.73, "asymmetry": 0.04, "isotope": "2H", "quadrupole_coupling_size_MHz": 0.188, "highest_NQR_line_MHz": 0.143}, "H14": {"Vzz_1e21_V_per_m2": 2.71, "asymmetry": 0.03, "isotope": "2H", "quadrupole_coupling_size_MHz": 0.187, "highest_NQR_line_MHz": 0.142}, "Pu": {"Vzz_1e21_V_per_m2": null}, "C1": {"Vzz_1e21_V_per_m2": 2.95, "asymmetry": 0.12}, "C2": {"Vzz_1e21_V_per_m2": -3.51, "asymmetry": 0.71}, "C3": {"Vzz_1e21_V_per_m2": 3.07, "asymmetry": 0.19}, "C4": {"Vzz_1e21_V_per_m2": 3.11, "asymmetry": 0.19}, "C5": {"Vzz_1e21_V_per_m2": -3.55, "asymmetry": 0.75}, "C6": {"Vzz_1e21_V_per_m2": 4.4, "asymmetry": 0.03}, "C7": {"Vzz_1e21_V_per_m2": 4.35, "asymmetry": 0.05}, "C8": {"Vzz_1e21_V_per_m2": 3.26, "asymmetry": 0.23}, "C9": {"Vzz_1e21_V_per_m2": -3.67, "asymmetry": 0.73}, "C10": {"Vzz_1e21_V_per_m2": -3.49, "asymmetry": 0.74}, "C11": {"Vzz_1e21_V_per_m2": -1.3, "asymmetry": 0.75}, "C12": {"Vzz_1e21_V_per_m2": -1.51, "asymmetry": 0.82}, "Cl1": {"Vzz_1e21_V_per_m2": 4.93, "asymmetry": 0.17, "Vzz_axis": "towards a neighbouring Pu", "isotope": "35Cl", "quadrupole_coupling_size_MHz": 9.74, "highest_NQR_line_MHz": 4.89}, "Cl2": {"Vzz_1e21_V_per_m2": 4.98, "asymmetry": 0.75, "Vzz_axis": "at 89° to the line to its nearest atom, an H", "isotope": "35Cl", "quadrupole_coupling_size_MHz": 9.83, "highest_NQR_line_MHz": 5.35}, "Cl3": {"Vzz_1e21_V_per_m2": 4.91, "asymmetry": 0.06, "Vzz_axis": "towards a neighbouring Pu", "isotope": "35Cl", "quadrupole_coupling_size_MHz": 9.7, "highest_NQR_line_MHz": 4.86}, "Cl4": {"Vzz_1e21_V_per_m2": 5.25, "asymmetry": 0.23, "Vzz_axis": "towards a neighbouring Pu", "isotope": "35Cl", "quadrupole_coupling_size_MHz": 10.4, "highest_NQR_line_MHz": 5.23}, "Cl5": {"Vzz_1e21_V_per_m2": 4.54, "asymmetry": 0.82, "Vzz_axis": "at 79° to the line to its nearest atom, an H", "isotope": "35Cl", "quadrupole_coupling_size_MHz": 8.97, "highest_NQR_line_MHz": 4.96}, "Cl6": {"Vzz_1e21_V_per_m2": 5.21, "asymmetry": 0.32, "Vzz_axis": "towards a neighbouring Pu", "isotope": "35Cl", "quadrupole_coupling_size_MHz": 10.3, "highest_NQR_line_MHz": 5.23}}}, "structure": {"cell": {"a": 8.005, "b": 9.026, "c": 13.029, "alpha": 75.3, "beta": 88.85, "gamma": 81.38}, "sites": [["N", "2i", 0.1129, 0.2382, 0.0172], ["N", "2i", 0.2084, 0.2604, 0.5244], ["H", "2i", 0.0384, 0.4285, 0.7092], ["H", "2i", 0.0822, 0.6297, 0.925], ["H", "2i", 0.1026, 0.1372, 0.4361], ["H", "2i", 0.1064, 0.0512, 0.8286], ["H", "2i", 0.174, 0.8422, 0.4695], ["H", "2i", 0.1955, 0.2555, 0.0707], ["H", "2i", 0.1945, 0.9454, 0.2189], ["H", "2i", 0.293, 0.6612, 0.0545], ["H", "2i", 0.2764, 0.5916, 0.2888], ["H", "2i", 0.3068, 0.3922, 0.6101], ["H", "2i", 0.3026, 0.1042, 0.9575], ["H", "2i", 0.3211, 0.2492, 0.4864], ["H", "2i", 0.3509, 0.7205, 0.3532], ["H", "2i", 0.358, 0.8315, 0.1675], ["Pu", "2i", 0.4617, 0.7477, 0.7466], ["C", "2i", 0.0477, 0.3603, 0.6512], ["C", "2i", 0.0491, 0.6955, 0.9831], ["C", "2i", 0.0596, 0.1248, 0.8801], ["C", "2i", 0.0702, 0.7904, 0.4487], ["C", "2i", 0.0799, 0.1963, 0.4987], ["C", "2i", 0.0883, 0.7099, 0.3696], ["C", "2i", 0.1103, 0.8085, 0.1238], ["C", "2i", 0.1629, 0.7157, 0.0543], ["C", "2i", 0.1699, 0.1511, 0.9508], ["C", "2i", 0.1964, 0.3424, 0.5977], ["C", "2i", 0.2319, 0.8329, 0.2013], ["C", "2i", 0.2464, 0.7039, 0.307], ["Cl", "2i", 0.1463, 0.8625, 0.7101], ["Cl", "2i", 0.2141, 0.3548, 0.2182], ["Cl", "2i", 0.3739, 0.4882, 0.856], ["Cl", "2i", 0.4365, 0.007, 0.3705], ["Cl", "2i", 0.455, 0.6365, 0.5802], ["Cl", "2i", 0.4797, 0.8661, 0.9073]], "relaxed_in": "r²SCAN+rVV10", "starting_structure": "a measured one from the Crystallography Open Database"}, "ground_state": {"method": "r²SCAN+rVV10", "program": "dft", "energy_above_hull_meV_per_atom": 133, "magnetic_order": "ferromagnetic", "kind_of_order_is_decided_in_this_method": false}, "notes_on_the_results": {"notes": ["In 10²¹ V/m², Vzz comes out as −27.5 (asymmetry 0.12) at Pu. That isn't given as a value, since the f shell may be partly filled, and this calculation can't be relied on for which of its orbitals are filled.", "By Löwdin's projections, Cl2's p orbital along the axis of Vzz holds 1.76 electrons, and the two across it 1.85 each on average; Cl4's p orbital along the axis of Vzz holds 1.74 electrons, and the two across it 1.85 each on average; Cl6's p orbital along the axis of Vzz holds 1.75 electrons, and the two across it 1.85 each on average. These counts move charge from anions to cations, so they compare only between sites with like neighbours, and to about 0.03 electron. In our tests an imbalance of under 0.2 electron followed the gradient poorly.", "Where the asymmetry is near 1, Vzz's sign and axis say little.", "The remaining notes are on the crystal's structure and ground state.", "The ground state's moments on plutonium are the spins alone, without the orbital moments that spin–orbit coupling brings. The real moments on plutonium, and their order, may be quite different, or they may vanish.", "The magnetic order is undecided, since the lowest states are too close to rank with confidence."]}, "run_times": {"this_property": ["r²SCAN+rVV10 single point with electric field gradients (70 atoms, 60 k-points, spin-polarised): 2.7 min on 16 vCPUs (AMD EPYC).", "r²SCAN+rVV10 single point (70 atoms, 60 k-points, spin-polarised): 3.0 min on 16 vCPUs (AMD EPYC).", "Together these used 92 vCPU-minutes."]}}